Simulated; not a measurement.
{"formula": "CsU2(PO4)3", "space_group": "P2_1/c", "property": "magnetic ground state among collinear orders", "method": {"name": "r²SCAN+U (U = 1 eV on uranium)", "program": "dft", "known_error": "On oxides and halides of Ce and uranium we have tested it on only two measured magnets, which are too few to give its error."}, "notes": ["The moments are spins alone, and a site's is that within a sphere whose radius is about 0.4 of its atom's shortest bond.", "A label such as U1 counts that element's sites, in the structure's order.", "The values with spin–orbit coupling rest on a further run, with no atom moved and the spins started along c. All the others leave it out. A small change in an actinide's spin doesn't show that the coupling matters little.", "The moments on uranium are the spins alone, without the orbital moment, which opposes the spin and is usually as large or larger. The real moments on uranium, and their order, may be quite different, or they may vanish.", "In our tests on UO₂, CeO₂ and CeF₃, the gap in r²SCAN+U was about 1 to 3 eV too narrow (against the measured gaps in Chen and Kaltsoyannis, J. Phys. Chem. C 126, 11426, 2022; Lukens et al., Chemical Science, 2023; and Itoh et al., Journal of Luminescence, 2009).", "With spin–orbit coupling a gap in r²SCAN+U is usually too narrow, so it needn't be nearer the real one than the gap without."], "caution": "Some of these results are doubtful; see the notes after them.", "values": {"magnetic_order": "ferromagnetic", "kind_of_order_is_decided_in_this_method": false, "net_moment_μB_per_formula_unit": 4.0, "magnetisation_T": 0.15, "site_moments_μB": {"U1": 1.67, "U2": 1.68}, "with_spin_orbit": {"sizes_of_spin_moments_μB": {"U": 1.58}, "net_spin_moment_μB_per_formula_unit": 3.81}, "without_it_on_the_same_k_points": {"sizes_of_spin_moments_μB": {"U": 1.67}, "net_spin_moment_μB_per_formula_unit": 4.0}, "list_of_orders": [{"order": "parallel spins", "energy_meV_per_magnetic_atom": 0}, {"order": "spins opposed in none of the U2–U2 pairs at 4.51 Å, half of the U1–U1 pairs at 5.35 Å and half at 5.44 Å", "energy_meV_per_magnetic_atom": 0.2}, {"order": "spins opposed in none of the U2–U2 pairs at 4.51 Å, all of the U1–U1 pairs at 5.35 Å and all at 5.44 Å", "energy_meV_per_magnetic_atom": 0.2}, {"order": "spins opposed in all of the U2–U2 pairs at 4.51 Å, none of the U1–U1 pairs at 5.35 Å and none at 5.44 Å", "energy_meV_per_magnetic_atom": 0.3}]}, "structure": {"cell": {"a": 9.243, "b": 8.662, "c": 17.736, "beta": 120.59}, "sites": [["Cs", "4e", 0.1683, 0.0084, 0.4127], ["U", "4e", 0.1582, 0.0007, 0.9087], ["U", "4e", 0.4605, 0.5271, 0.2085], ["P", "4e", 0.1912, 0.2329, 0.7397], ["P", "4e", 0.2036, 0.7013, 0.6043], ["P", "4e", 0.5028, 0.7086, 0.4081], ["O", "4e", 0.0333, 0.1817, 0.1711], ["O", "4e", 0.0448, 0.6713, 0.6091], ["O", "4e", 0.147, 0.1347, 0.7972], ["O", "4e", 0.1963, 0.5987, 0.5319], ["O", "4e", 0.2181, 0.6281, 0.0853], ["O", "4e", 0.253, 0.1258, 0.6931], ["O", "4e", 0.3275, 0.148, 0.2955], ["O", "4e", 0.3362, 0.6765, 0.4046], ["O", "4e", 0.3514, 0.17, 0.9994], ["O", "4e", 0.3641, 0.6716, 0.6944], ["O", "4e", 0.4838, 0.1186, 0.6083], ["O", "4e", 0.4866, 0.1111, 0.1612]], "relaxed_in": "r²SCAN+U (U = 1 eV on uranium)", "starting_structure": "a measured one from the Crystallography Open Database"}, "ground_state": {"method": "r²SCAN+U", "program": "dft", "energy_above_hull_meV_per_atom": 0}, "notes_on_the_results": {"notes": ["By their coarse meshes of k-points, the list's energies can be several meV off.", "The lowest orders that were compared lie within 1 meV per magnetic atom of each other, so in this method the crystal would order only below about 10 K, if at all, unless other pairs of spins couple more strongly.", "The magnetic order is undecided, since the lowest states are too close to rank with confidence. One of them has a net moment of 3.0 μB per formula unit, and the values are for another.", "This is the lowest state found from 49 collinear starts. The list's distances and energies, per U, are from rougher runs with fewer k-points, on the structure relaxed from parallel spins. With the full k-points, and relaxed only where that promised a gain, the best other state of short period (spins opposed in none of the U2–U2 pairs at 4.51 Å, all of U1–U1 at 5.35 Å and all at 5.44 Å) lies 0.2 meV per U higher. An order that turns over less often, as with two layers up and two down, or unevenly, as with one spin in four, lies closer to parallel spins, at +0.2 meV per U with the full k-points, but isn't counted as the best other state. In the rougher runs, an opposed order at +0.5 meV per U has a gap in r²SCAN+U that is 0.06 eV wider than parallel spins'. The list leaves out further states, from +0.2 up.", "The electrons with a U may settle in several states, and this is the lowest that a search found in this cell.", "The ground state's band edges weren't searched for again with spin–orbit coupling, so its gap with that may be too wide."]}}